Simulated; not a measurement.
{"formula": "Li3In(AsO4)2", "space_group": "C2/m", "property": "spin–orbit splittings at the band edges", "method": {"name": "r²SCAN with spin–orbit coupling", "program": "dft", "known_error": "In our tests on 11 semiconductors with no atom heavier than tellurium, r²SCAN's split-off energies were typically 5% under the measured ones (in Carrier and Wei, arXiv:cond-mat/0403409), while its gaps are usually too narrow, and its spin splittings have had only one test against measurement (Sakano et al., arXiv:1205.3005)."}, "notes": ["The bands, and so the gap, were made self-consistent with spin–orbit coupling, with no atom moved.", "The crystal has an inversion, which with time reversal keeps every level twofold, so no band's spins are split.", "Coordinates of k are in the reciprocal axes of the conventional cell.", "The remaining notes are on the crystal's structure and ground state.", "The gap in r²SCAN is typically 20 to 30% too narrow, by our tests."], "structure": {"cell": {"a": 8.644, "b": 5.695, "c": 6.276, "beta": 90.17}, "sites": [["Li", "2a", 0, 0, 0], ["Li", "4i", 0.3363, 0, 0.225], ["In", "2c", 0, 0, 0.5], ["As", "4i", 0.3517, 0, 0.7425], ["O", "4i", 0.2372, 0, 0.9525], ["O", "4i", 0.2483, 0, 0.5126], ["O", "8j", 0.0211, 0.2682, 0.2548]], "relaxed_in": "r²SCAN", "starting_structure": "a calculated one, made by putting other elements into a structure from the Materials Project or the Crystallography Open Database and relaxing it with the learned potential PET-OMat"}, "values": {"r²SCAN_gap_without_the_coupling_eV": 3.33, "r²SCAN_gap_with_the_coupling_eV": 3.33, "valence_top_at": "near k = (0.05, 0.01, −0.21)", "conduction_bottom_at": "Γ", "valence_spin_splitting_meV": 0, "valence_spin_splitting_coefficient_α_eV_Å": 0, "conduction_spin_splitting_meV": 0, "conduction_spin_splitting_coefficient_α_eV_Å": 0}, "ground_state": {"method": "r²SCAN", "program": "dft", "energy_above_hull_meV_per_atom": 25, "magnetic_order": "none"}, "notes_on_the_results": {"notes": ["Without the coupling, neither edge is a threefold level that lies clear of the other bands, so no split-off energy is given."]}, "run_times": {"this_property": ["r²SCAN+SOC single point with band energies (14 atoms, 60 k-points, with a search for the band edges over many further k-points): 14 s on 16 vCPUs (Intel Xeon)."]}}